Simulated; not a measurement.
{"formula": "TiNbSn", "space_group": "P6_3/mmc", "property": "Mössbauer parameters", "of": {"nucleus": "119Sn"}, "method": {"name": "r²SCAN", "program": "dft", "known_error": "In our tests its isomer shifts missed 27 measured ones by 0.12 mm/s on average, and its splittings were typically a quarter off, and too large for tin(II)."}, "notes": ["The parameters are for atoms at rest. Velocities are for the γ ray of 23.87 keV. The splitting has the sign of eQVzz, for the excited level's tabulated quadrupole moment Q of −132 mb (Stone, IAEA, INDC(NDS)-0833, 2021).", "The isomer shift is against CaSnO₃ or SnO₂, from the density at the nucleus by a straight line that is fitted to the measured shifts of 27 sites. How well it ranks similar crystals hasn't been tested.", "Spin–orbit coupling is left out, which can move the gradients at and beside Sn. In our tests it moved some heavy elements' by next to nothing, and Bi's in Bi₂Se₃ by over half."], "values": {"sites": {"Sn": {"isomer_shift_mm_per_s": 1.56, "quadrupole_splitting_mm_per_s": -0.27, "Vzz_1e21_V_per_m2": 3.29, "asymmetry": 0, "Vzz_axis": "along c (towards a neighbouring Ti)"}}}, "structure": {"cell": {"a": 4.756, "c": 5.635}, "sites": [["Ti", "2c", "1/3", "2/3", 0.25], ["Nb", "2a", 0, 0, 0], ["Sn", "2d", "1/3", "2/3", 0.75]], "relaxed_in": "r²SCAN", "starting_structure": "a guess, made by putting other elements into another crystal's structure, and relaxing or resizing it with learned potentials"}, "ground_state": {"method": "r²SCAN", "program": "dft", "energy_above_hull_meV_per_atom": 14, "magnetic_order": "none"}, "notes_on_the_results": {"notes": ["By Löwdin's projections, Sn's valence shell holds 1.29 s and 3.16 p electrons, of which the p orbital along the axis of Vzz holds 1.03 electrons, and the two across it 1.07 each on average. These counts move charge from anions to cations, so they compare only between sites with like neighbours, and to about 0.03 electron. In our tests an imbalance of under 0.2 electron followed the gradient poorly. In a few test crystals an s electron was worth about +3.6 mm/s of shift, and a p electron −0.4."]}, "run_times": {"this_property": ["r²SCAN single point with electric field gradients, 2 runs (6 atoms): 15 s (2,352 k-points) and 25 s (4,335 k-points) on 4 vCPUs (AMD EPYC).", "r²SCAN single point (6 atoms, 1,089 k-points): 12 s on 4 vCPUs (AMD EPYC).", "Together these used 3.5 vCPU-minutes."]}}